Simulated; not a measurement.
{"formula": "HgAsO3", "space_group": "P-31m", "property": "relaxed structure and formation energy", "method": {"name": "r²SCAN", "program": "dft", "known_error": "On oxides and halides in our tests, it missed measured formation enthalpies by 0.07 eV per atom and volumes by 1% on average. Its competing phases and elements may have used any of our builds. Put on one zero, their energies agreed within 0.13 meV per atom in nine of ten, but about one magnetic run in fifty ended in another state."}, "notes": ["A learned potential took the relaxation's first steps, and DFT finished it. No distortion of lower symmetry was looked for, except any that an order of spins or orbitals brings, so the crystal may be unstable against one.", "The values with spin–orbit coupling rest on a further run, with no atom moved. All the others leave it out.", "The hull is built from a list of measured and predicted phases of these elements, in the same method. Most of those were relaxed by a learned potential and then loosely by DFT, which in a few left the potential's cell as it was.", "Our list of phases has no other structure of this formula, so none was compared.", "The relaxed crystal is itself among the listed phases, one from the Materials Project.", "The gap in r²SCAN is typically 20 to 30% too narrow, by our tests."], "values": {"formation_energy_eV_per_atom": -1.055, "energy_above_hull_meV_per_atom": 0, "cohesive_energy_eV_per_atom": 3.43, "band_gap_eV": 1.85, "gap_is_direct": false, "least_direct_gap_eV": 2.1, "density_g_per_cm3": 6.84, "volume_Å3_per_atom": 15.71, "magnetic_order": "none", "formation_energy_with_spin_orbit_eV_per_atom": -1.049, "band_gap_with_spin_orbit_eV": 1.85, "least_direct_gap_with_spin_orbit_eV": 2.1, "dimensions_of_bonding": 3, "is_polar": false, "nearest_neighbours_Å": {"As–O": 1.84, "Hg–O": 2.4}, "neighbours": {"Hg": "3 O at 2.40 Å and 1 Hg at 2.56 Å [HgO₃, with angles of 83°]", "As": "6 O at 1.84 Å [AsO₆ octahedron, angles 80 to 97°]", "O": "2 As at 1.84 Å (100° apart) and 1 Hg at 2.40 Å"}, "lowest_mixture_of_other_formulas": [{"formula": "Hg4As2O7", "space_group": "Pnma", "share_of_atoms": 0.487, "formation_energy_eV_per_atom": -0.902, "structure_is_from": "the Materials Project"}, {"formula": "HgAs2O6", "space_group": "P-31m", "share_of_atoms": 0.45, "formation_energy_eV_per_atom": -1.137, "structure_is_from": "the Materials Project"}, {"formula": "As2O3", "space_group": "P2_1/c", "share_of_atoms": 0.062, "formation_energy_eV_per_atom": -1.265, "structure_is_from": "the Materials Project"}], "energy_above_that_mixture_meV_per_atom": -24}, "structure": {"cell": {"a": 4.861, "c": 7.677}, "sites": [["Hg", "2e", 0, 0, 0.3335], ["As", "2c", "1/3", "2/3", 0], ["O", "6k", 0.3783, 0, 0.1335]], "relaxed_in": "r²SCAN", "before_relaxation": {"source": "a calculated one from the Materials Project", "space_group": "P-31m", "cell": {"a": 4.867, "c": 7.693}, "sites": [["Hg", "2e", 0, 0, 0.3333], ["As", "2c", "1/3", "2/3", 0], ["O", "6k", 0.3785, 0, 0.1334]]}}, "notes_on_the_results": {"notes": ["Through its 3 O, Hg shares corners with 6 As. Through its 6 O, As shares edges with 3 As, and corners with 6 Hg.", "The formation energy is relative to solid Hg, black As (not its usual form) and O₂ molecules.", "No moments survive from a start with parallel spins.", "The band gap is indirect, from a point near k = (0.67, −0.33, 0.23) to A. The least direct gap lies at A. Here k is in the reciprocal axes of the conventional cell."]}, "run_times": {"relaxation_and_ground_state": ["r²SCAN single point, 3 runs (10 atoms): from 7 s (48 k-points) to 17 s (320 k-points) on 4 vCPUs (Intel Xeon), summing to 37 s.", "r²SCAN relaxation (10 atoms, 75 k-points, 5 steps): 8 s on 4 vCPUs (Intel Xeon).", "r²SCAN single point with band energies, 2 runs (10 atoms, 75 k-points): 10 s (bands at 9 k-points) and 14 s (bands at 52 k-points) on 4 vCPUs (Intel Xeon).", "r²SCAN+SOC single point with band energies (10 atoms, 48 k-points, bands at 7 k-points): 16 s on 4 vCPUs (Intel Xeon).", "Together these used 5.7 vCPU-minutes."]}}